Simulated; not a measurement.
{"formula": "NbN", "space_group": "Fm-3m", "property": "relaxed structure and ground state", "method": {"name": "BEEF-vdW", "program": "VASP 6.6.1", "in_general": "The crystal is relaxed with density functional theory in VASP, a plane-wave PAW code, using BEEF-vdW, a nonlocal van der Waals functional that was trained on molecules, solids and surfaces, with spin. DFT starts from a learned potential's guess (PET-MAD or PET-OMat) where that lies near the starting structure, and from the starting structure too where the guess goes far. A few collinear magnetic orders are tried wherever a moment survives, and the relaxation keeps the starting symmetry unless such an order lowers it. All this is at 0 K, for perfectly ordered crystals, without zero-point energy, spin–orbit coupling or a Hubbard U. VASP gives the energies, forces and stresses, and our own optimiser moves the atoms and the cell, with the stress corrected for the finite cutoff."}, "structure": {"cell": {"a": 4.429}, "sites": [["Nb", "4a", 0, 0, 0], ["N", "4b", 0.5, 0.5, 0.5]], "relaxed_in": "BEEF-vdW", "starting_structure": "a measured one from the Crystallography Open Database", "before_relaxation": {"space_group": "Fm-3m", "cell": {"a": 4.382}, "sites": [["Nb", "4a", 0, 0, 0], ["N", "4b", 0.5, 0.5, 0.5]]}}, "values": {"volume_Å3_per_atom": 10.86, "density_g_per_cm3": 8.18, "formation_energy_eV_per_atom": -0.875, "band_gap_eV": 0.0, "magnetic_order": "none"}, "measured": ["Measured at an unlisted temperature: a = 4.382 Å (Yen et al., Journal of Applied Physics 38, 2268, 1967; COD 1539407). The relaxed volume is 3.2% larger."], "notes_on_the_results": {"notes": ["Relaxed NbN: space group Fm-3m, 2 atoms in the primitive cell, 10.86 Å³ per atom, 8.18 g/cm³", "Neighbours: Nb has 6 N at 2.21 Å and 12 Nb at 3.13 Å [NbN₆ octahedron]. N has 6 Nb at 2.21 Å.", "Formation energy: −0.875 eV per atom, from bcc Nb (space group Im-3m) and N₂ molecules.", "Magnetism: no moments. No lower state came from starting with parallel spins.", "Band gap (BEEF-vdW): none, so it is a metal. The density of states at the Fermi level, averaged over about 0.1 eV, is 0.47 per eV per atom."]}, "run_times": {"this_calculation": ["VASP, BEEF-vdW single point, 3 runs (2 atoms, light settings): from 13 s (12×12×12 k-mesh) to 21 s (6×6×6 k-mesh, spin-polarised) on 16 vCPUs, summing to 54 s.", "The learned potential PET-OMat, finite-difference Hessian to precondition DFT's relaxation, 2 runs (2 atoms): 10 to 11 s each on 4 vCPUs (AMD EPYC).", "VASP, BEEF-vdW relaxation, 2 runs (2 atoms): 49 s (13×13×13 k-mesh, 4 steps) and 55 s (17×17×17 k-mesh, 3 steps) on 16 vCPUs.", "VASP, BEEF-vdW single point with band energies (2 atoms, 2,000 k-points, bands at 177 k-points): 28 s on 16 vCPUs (AMD EPYC).", "Together these used 51 vCPU-minutes."]}}